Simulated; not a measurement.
{"formula": "Eu3Fe5O12", "space_group": "Ia-3d", "property": "relaxed structure and ground state", "method": {"name": "r²SCAN+D3", "program": "dft", "in_general": "The crystal is relaxed with density functional theory in a plane-wave PAW code, using r²SCAN+D3, with spin. That is r²SCAN, a meta-GGA functional, with the D3(BJ) correction for dispersion forces. DFT starts from a learned potential's guess (PET-MAD or PET-OMat) where that lies near the starting structure, and from the starting structure too where the guess goes far. A few collinear magnetic orders are tried wherever a moment survives, and the relaxation keeps the starting symmetry unless such an order lowers it. All this is at 0 K, for perfectly ordered crystals, without zero-point energy, spin–orbit coupling or a Hubbard U. D3 adds an attraction between pairs of atoms, whose strength goes by their elements and their numbers of neighbours. It is used with Becke–Johnson damping and without its three-body term. D4 has one, but its pair terms differ too, since they depend on charges and have other fitted numbers. In the binding between layers, chains or molecules, that difference outweighed the triples in about half of 38 crystals that we compared. For some elements the pairs' strength can change abruptly with the number of neighbours, which put steps of up to 75 meV per atom in the energies of their measured crystals as we scaled the cells. Such steps turned up with Cr, Mn, Fe, Co, Ni, Ge, Mo, Tc, Ru, Pd, In, Sn, W, Re, Tl and Pb, though seldom with some of them.", "caveats": ["r²SCAN puts Eu's filled 4f levels too high, which narrows the gap of a compound of divalent Eu or closes it, and its volume can be 5% too small. It also binds trivalent Eu too weakly, by about 0.6 eV for each Eu atom beyond its usual error, in our test against measurement."]}, "notes": ["r²SCAN puts Eu's filled 4f levels too high, which narrows the gap of a compound of divalent Eu or closes it, and its volume can be 5% too small. It also binds trivalent Eu too weakly, by about 0.6 eV for each Eu atom beyond its usual error, in our test against measurement.", "The dispersion term of r²SCAN+D3 can change abruptly with an atom's number of neighbours. As we scaled measured crystals' cells, this put steps of up to 43 meV per atom in the energies of some with Fe. We didn't check this crystal or its elements' references for such a step. One could make its cell and energy wrong."], "caution": "Some of these results are doubtful; see the notes after them.", "structure": {"cell": {"a": 12.447}, "sites": [["Eu", "24c", 0.125, 0, 0.25], ["Fe", "16a", 0, 0, 0], ["Fe", "24d", 0.375, 0, 0.25], ["O", "96h", 0.0286, 0.0541, 0.6491]], "relaxed_in": "r²SCAN+D3", "starting_structure": "a measured one from the Crystallography Open Database", "before_relaxation": {"space_group": "Ia-3d", "cell": {"a": 12.497}, "sites": [["Eu", "24c", 0.125, 0, 0.25], ["Fe", "16a", 0, 0, 0], ["Fe", "24d", 0.375, 0, 0.25], ["O", "96h", 0.0278, 0.0555, 0.6485]]}}, "values": {"volume_Å3_per_atom": 12.05, "density_g_per_cm3": 6.39, "formation_energy_eV_per_atom": -2.329, "band_gap_eV": 0.2, "least_direct_gap_eV": 0.3, "magnetic_order": "ferrimagnetic", "net_spin_moment_μB_per_formula_unit": 13.0, "largest_atomic_spin_moment_μB": 6.02}, "measured": ["Measured at an unlisted temperature: a = 12.497 Å (Izvestiya Akademii Nauk SSSR, Neorganicheskie Materialy 9, 809, 1973; COD 1525933). The relaxed volume is 1.2% smaller. In the measured cell, the relaxed fractional coordinates put every atom within 0.03 Å of its measured place."], "notes_on_the_results": {"notes": ["Relaxed Eu₃Fe₅O₁₂: space group Ia-3d, 80 atoms in the primitive cell, 12.05 Å³ per atom, 6.39 g/cm³", "Neighbours: Eu has 8 O (4 at 2.38 and 4 at 2.48 Å). Fe1 has 6 O at 2.01 Å [FeO₆ octahedron, angles 85 to 95°]. Fe2 has 4 O at 1.86 Å [FeO₄ tetrahedron, angles 100 to 115°]. O has 2 Fe at 1.86 and 2.01 Å (128° apart) and 2 Eu at 2.38 and 2.48 Å. The shortest Eu–Fe distance is 3.11 Å, Fe–Fe 3.48 Å and Eu–Eu 3.81 Å.", "Formation energy: −2.329 eV per atom, from distorted bcc Eu (space group Cmme, antiferromagnetic in r²SCAN+D3), ferromagnetic bcc Fe (space group Im-3m) and O₂ molecules.", "A moment of about 6 μB marks Eu as trivalent, or nearly so. The real trivalent ion has no moment in its ground state, since its orbital moment, which is left out here, cancels its spin. r²SCAN+D3 also puts its one empty majority-spin 4f level at or just above the Fermi level, which closes any real gap or makes it far too narrow.", "Magnetism: ferrimagnetic, with a net moment of 13.00 μB per formula unit (μ₀M = 0.629 T). Fe spins are opposed in all of the Fe1–Fe2 pairs at 3.48 Å and in none of the Fe2–Fe2 pairs at 3.81 Å. The moments within atomic spheres, whose radii are about 0.4 of each atom's shortest bond and so grow with it, are Eu 6.02, Fe1 3.78, Fe2 −3.55, O −0.12 μB.", "This is the lowest state found from 79 collinear starts. On the structure relaxed from parallel spins, rougher runs with fewer k-points give the states these energies in meV per Eu or Fe atom, by the share of pairs that are opposed: this order (all of Fe1–Fe2 at 3.50 Å, none of Eu–Eu at 3.83 Å and all of Eu–Fe2 at 3.13 Å), −172; all of Fe1–Fe2 at 3.50 Å, 2/3 of Eu–Eu at 3.83 Å and 1/3 of Eu–Fe2 at 3.13 Å, −165; all of Fe1–Fe2 at 3.50 Å, none of Eu–Eu at 3.83 Å and none of Eu–Fe2 at 3.13 Å, −163; parallel, 0; Eu opposed to Fe (none of Fe1–Fe2 at 3.50 Å, none of Eu–Eu at 3.83 Å and all of Eu–Fe2 at 3.13 Å), +2.8. With each relaxed and with the full k-points, this state lies 177 meV per Eu or Fe atom below parallel spins. The list leaves out further states, from −140 up.", "Band gap (r²SCAN+D3): 0.20 eV, from the top of the valence bands at Γ in the minority spin to the bottom of the conduction bands at Γ in the other. The least direct gap within one spin is 0.30 eV, at Γ."], "on_the_method": {"caveats": ["A moment of about 6 μB marks Eu as trivalent, or nearly so. The real trivalent ion has no moment in its ground state, since its orbital moment, which is left out here, cancels its spin. r²SCAN+D3 also puts its one empty majority-spin 4f level at or just above the Fermi level, which closes any real gap or makes it far too narrow."]}}, "run_times": {"this_calculation": ["The learned potential PET-OMat, first guess at the structure, which DFT may not use (80 atoms): 8 s on 4 vCPUs (AMD EPYC).", "r²SCAN+D3 single point, 83 runs (spin-polarised): from 19 s to 5.1 min (both of those: 80 atoms, 3×3×3 k-mesh, light settings) on 16 vCPUs, summing to 2.2 h.", "r²SCAN+D3 relaxation, 3 runs (80 atoms, 3×3×3 k-mesh, spin-polarised): from 40 s (5 steps) to 59 s (6 steps) on 16 vCPUs (AMD EPYC), summing to 2.6 min.", "r²SCAN+D3 single point with band energies, 3 runs (80 atoms, 4×4×4 k-mesh, spin-polarised): from 48 s (bands at 2 k-points) to 2.2 min (bands at 22 k-points) on 16 vCPUs, summing to 5.1 min.", "s-dftd3, D3 dispersion energies at several volumes (80 atoms): 1 s on 4 vCPUs (AMD EPYC).", "Together these used 37 vCPU-hours."]}}